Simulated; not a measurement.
{"material": "CuPd(110) on NaF(110) (rock salt structure)", "family": "metal films on oxides and halides", "design": {"metal": "CuPd(110)", "substrate": "NaF(110)"}, "interface": "CuPd(110) on NaF(110) (rock salt structure)", "metal_structure": "caesium chloride", "model": "A clean film on a clean face, at 0 K. It is strained to a common cell with at least six of its atoms to a layer, and never to a smaller one or a multiple of that, even where the two lattices match, so it usually meets the face at many different sites. The work of adhesion is the work to part them, or twice the metal's surface energy if that is less. The contact angle follows from it by the Young–Dupré equation.", "method": "r²SCAN+rVV10 with PAW at 450 eV, in the DFT code. The learned potential PET-MAD searched for the face's reconstruction and the film's placing, and DFT relaxed the lowest that it found, with the ceramic's lower half held and the film's outer layers rigid. There is no dipole correction. Each material's crystal and surface energy, and an insulator's band edges, were calculated once beforehand, and aren't among this design's timed runs.", "check_against_measurements": {"summary": "The work of adhesion was compared with published wetting, mostly read at second hand (Harding 1970, Ogino 1973, Li 1992, Gladkikh 2015, and others). Nearly all is of liquid drops, whose works were divided by 0.78, the median ratio of the liquids' measured tensions to the calculated surface energies. On 46 pairs, changes were 0.73 J/m² off, against 0.84 for predicting none, but changes of substrate alone were no better than predicting none, and Fe, Co and Ni on silica came out about 1 J/m² too low. So the least change is supported only for a change of metal. A single contact angle, fitted to all pairs, does better, at 0.60. Pairs that reacted in the laboratory were left out, though some are allowed here, such as Ti on MgO. The angle was not scored, and the height and the barrier are unchecked. Three pairs that were found later, on Y₂O₃ and BaTiO₃, were missed by 0.4 to 0.6 J/m², and leave those figures nearly as they are. Only 16 of the listed crystals were compared, so the rest are unchecked, as are films of Sb, Bi and compounds.", "properties": {"work of adhesion": {"bar": "missed, with an error in a change of 0.73 J/m² where at most 0.45 was allowed, and 73% of signs right where 80% were needed", "least_change_taken_as_resolved": "0.8 J/m²"}}, "failed": {"a work of adhesion's change between two substrates": "an error in a change of 0.68 J/m², against a bar of 0.45 and 0.60 for predicting no change"}}, "warnings": ["The film is perfectly ordered, and none of its elements is let gather at a face. Its contact angle is only formal."], "work_of_adhesion_J_per_m2": 0.64, "work_to_part_J_per_m2": 0.64, "work_to_part_before_sides_relax_J_per_m2": 0.77, "work_to_part_by_PET_MAD_J_per_m2": 0.44, "given_back_as_sides_relax_J_per_m2": {"film": 0.11, "ceramic": 0.02}, "contact_angle_degrees": 132, "metal_surface_energy_J_per_m2": 1.95, "ceramic_surface_energy_mean_of_both_faces_J_per_m2": 0.83, "first_layer_above_highest_ceramic_atom_angstrom": 2.35, "first_layer_to_nearest_ceramic_atom": {"Cu–F": {"least_angstrom": 2.12, "mean_angstrom": 2.91, "film_atoms": 7, "film_atoms_near_the_least": 2, "near_means_within_angstrom": 0.35}, "Cu–Na": {"least_angstrom": 2.81, "mean_angstrom": 3.06, "film_atoms": 7, "film_atoms_near_the_least": 6, "near_means_within_angstrom": 0.35}, "Pd–F": {"least_angstrom": 2.39, "mean_angstrom": 2.97, "film_atoms": 7, "film_atoms_near_the_least": 3, "near_means_within_angstrom": 0.35}, "Pd–Na": {"least_angstrom": 2.8, "mean_angstrom": 3.04, "film_atoms": 7, "film_atoms_near_the_least": 5, "near_means_within_angstrom": 0.35}}, "in_the_top_angstrom_of_a_cell_of_the_bare_face": "1 F and 1 Na", "area_angstrom2": 88.6, "film_principal_strains": [0.0654, -0.0447], "angle_as_laid_between_film_shortest_in_plane_bond_and_face_shortest_repeat_degrees": 32.2, "k_mesh": [3, 3, 1], "electron_barrier_with_HSE06_edges_eV": 3.96, "ceramic_HSE06_gap_on_its_mesh_eV": 8.73, "barrier_range_over_the_middle_atoms_eV": 0.19, "barrier_definition": "The bulk's HSE06 conduction edge, lined up on the electrostatic potential at the slab's middle atoms, less the slab's r²SCAN+rVV10 Fermi level. The range is the span of those atoms' line-ups. That span is between single sites of a thin, relaxed slab, and isn't the mean's error. In 173 test designs the innermost atoms alone moved the mean by at most about 0.25 eV.", "bulk_HSE06_and_r2SCAN_edges_seconds_on_16_CPUs": 4, "crystals": ["CuPd is indexed in Pm-3m, with a = 2.966 Å, as DFT relaxed it. It started from the Crystallography Open Database's entry 9008813, which PET-MAD relaxed first."], "structure_relaxed_by_PET_MAD": {"cell_angstrom": [[0.0, 9.141, 0.0], [-9.696, 0.0, 0.0], [0.0, 0.0, 27.825]], "elements": ["F", "F", "F", "F", "F", "F", "Na", "Na", "Na", "Na", "Na", "Na", "F", "F", "F", "F", "F", "F", "Na", "Na", "Na", "Na", "Na", "Na", "F", "F", "F", "F", "F", "F", "Na", "Na", "Na", "Na", "Na", "Na", "F", "F", "F", "F", "F", "F", "Na", "Na", "Na", "Na", "Na", "Na", "F", "F", "F", "F", "F", "F", "Na", "Na", "Na", "Na", "Na", "Na", "F", "F", "F", "F", "F", "F", "Na", "Na", "Na", "Na", "Na", "Na", "Pd", "Pd", "Pd", "Pd", "Pd", "Pd", "Pd", "Cu", "Cu", "Cu", "Cu", "Cu", "Cu", "Cu", "Pd", "Pd", "Pd", "Pd", "Pd", "Pd", "Pd", "Cu", "Cu", "Cu", "Cu", "Cu", "Cu", "Cu", "Pd", "Pd", "Pd", "Pd", "Pd", "Pd", "Pd", "Cu", "Cu", "Cu", "Cu", "Cu", "Cu", "Cu", "Pd", "Pd", "Pd", "Pd", "Pd", "Pd", "Pd", "Cu", "Cu", "Cu", "Cu", "Cu", "Cu", "Cu"], "positions_angstrom": [[-6.464, 2.282, 5.5], [-6.464, 6.853, 5.5], [-3.232, 2.282, 5.5], [-3.232, 6.853, 5.5], [-0.0, 2.282, 5.5], [-0.0, 6.853, 5.5], [-6.463, 9.138, 5.534], [-6.463, 4.568, 5.534], [-3.231, 9.138, 5.534], [-3.231, 4.568, 5.534], [-9.695, 9.138, 5.534], [-9.695, 4.568, 5.534], [-4.847, 9.139, 7.065], [-4.847, 4.569, 7.065], [-1.615, 9.139, 7.065], [-1.615, 4.569, 7.065], [-8.079, 9.139, 7.065], [-8.079, 4.569, 7.065], [-4.848, 2.283, 7.053], [-4.848, 6.854, 7.053], [-1.616, 2.283, 7.053], [-1.616, 6.854, 7.053], [-8.08, 2.283, 7.053], [-8.08, 6.854, 7.053], [-6.464, 2.285, 8.72], [-6.464, 6.856, 8.72], [-3.232, 2.285, 8.72], [-3.232, 6.856, 8.72], [0.0, 2.285, 8.72], [0.0, 6.856, 8.72], [-6.464, 0.0, 8.72], [-6.464, 4.571, 8.72], [-3.232, 0.0, 8.72], [-3.232, 4.571, 8.72], [0.0, 0.0, 8.72], [0.0, 4.571, 8.72], [-4.861, 0.006, 10.356], [-4.841, 4.574, 10.387], [-1.632, 0.004, 10.367], [-1.611, 4.57, 10.373], [-8.096, 0.003, 10.364], [-8.07, 4.573, 10.382], [-4.853, 2.291, 10.322], [-4.85, 6.859, 10.311], [-1.621, 2.29, 10.318], [-1.621, 6.853, 10.312], [-8.085, 2.288, 10.325], [-8.084, 6.858, 10.303], [-6.485, 2.317, 12.012], [-6.488, 6.862, 11.972], [-3.244, 2.305, 11.995], [-3.239, 6.85, 11.978], [0.0, 2.28, 12.005], [0.006, 6.84, 11.977], [-6.502, 0.03, 11.976], [-6.446, 4.581, 12.011], [-3.265, 0.005, 11.998], [-3.214, 4.578, 12.033], [-0.043, -0.003, 11.985], [0.026, 4.551, 11.996], [-4.924, 0.038, 13.547], [-4.853, 4.654, 13.701], [-1.659, -0.053, 13.608], [-1.518, 4.551, 13.619], [-8.169, 0.04, 13.598], [-8.022, 4.518, 13.72], [-4.857, 2.313, 13.529], [-4.871, 6.939, 13.479], [-1.642, 2.244, 13.509], [-1.618, 6.835, 13.487], [-8.098, 2.259, 13.58], [-8.09, 6.892, 13.481], [-5.916, 11.63, 16.208], [-4.384, 7.536, 16.203], [-12.779, 12.615, 16.131], [-8.72, 9.442, 15.88], [-7.018, 6.696, 16.116], [-11.443, 8.672, 15.992], [-10.196, 13.633, 15.871], [-7.686, 13.442, 15.753], [-6.245, 9.16, 15.812], [-5.111, 14.124, 15.83], [-10.627, 11.124, 16.216], [-9.51, 6.988, 16.065], [-3.813, 10.132, 16.117], [-12.052, 6.089, 16.183], [-6.569, 13.495, 18.084], [-5.218, 9.527, 18.162], [-3.838, 5.526, 18.129], [-9.245, 12.172, 18.068], [-7.992, 8.13, 18.161], [-12.118, 10.801, 18.195], [-10.74, 6.909, 18.221], [-7.391, 10.638, 17.996], [-5.831, 6.938, 18.25], [-4.496, 12.124, 18.204], [-10.016, 9.521, 18.1], [-8.701, 5.545, 17.939], [-12.779, 8.256, 18.186], [-11.383, 13.427, 18.147], [-5.888, 11.489, 20.228], [-4.503, 7.571, 20.228], [-12.813, 12.794, 20.228], [-8.658, 10.183, 20.228], [-7.273, 6.265, 20.228], [-11.428, 8.877, 20.228], [-10.043, 14.1, 20.228], [-7.965, 12.794, 20.228], [-6.58, 8.877, 20.228], [-5.195, 14.1, 20.228], [-10.736, 11.489, 20.228], [-9.35, 7.571, 20.228], [-3.81, 10.183, 20.228], [-12.121, 6.265, 20.228], [-6.58, 13.447, 22.325], [-5.195, 9.53, 22.325], [-3.81, 5.612, 22.325], [-9.35, 12.142, 22.325], [-7.965, 8.224, 22.325], [-12.121, 10.836, 22.325], [-10.736, 6.918, 22.325], [-7.273, 10.836, 22.325], [-5.888, 6.918, 22.325], [-4.502, 12.142, 22.325], [-10.043, 9.53, 22.325], [-8.658, 5.612, 22.325], [-12.813, 8.224, 22.325], [-11.428, 13.447, 22.325]]}, "structure_relaxed_by_DFT": {"cell_angstrom": [[0.0, 9.141, 0.0], [-9.696, 0.0, 0.0], [0.0, 0.0, 27.825]], "elements": ["F", "F", "F", "F", "F", "F", "Na", "Na", "Na", "Na", "Na", "Na", "F", "F", "F", "F", "F", "F", "Na", "Na", "Na", "Na", "Na", "Na", "F", "F", "F", "F", "F", "F", "Na", "Na", "Na", "Na", "Na", "Na", "F", "F", "F", "F", "F", "F", "Na", "Na", "Na", "Na", "Na", "Na", "F", "F", "F", "F", "F", "F", "Na", "Na", "Na", "Na", "Na", "Na", "F", "F", "F", "F", "F", "F", "Na", "Na", "Na", "Na", "Na", "Na", "Pd", "Pd", "Pd", "Pd", "Pd", "Pd", "Pd", "Cu", "Cu", "Cu", "Cu", "Cu", "Cu", "Cu", "Pd", "Pd", "Pd", "Pd", "Pd", "Pd", "Pd", "Cu", "Cu", "Cu", "Cu", "Cu", "Cu", "Cu", "Pd", "Pd", "Pd", "Pd", "Pd", "Pd", "Pd", "Cu", "Cu", "Cu", "Cu", "Cu", "Cu", "Cu", "Pd", "Pd", "Pd", "Pd", "Pd", "Pd", "Pd", "Cu", "Cu", "Cu", "Cu", "Cu", "Cu", "Cu"], "positions_angstrom": [[-6.464, 2.282, 5.5], [-6.464, 6.853, 5.5], [-3.232, 2.282, 5.5], [-3.232, 6.853, 5.5], [-0.0, 2.282, 5.5], [-0.0, 6.853, 5.5], [-6.463, 9.138, 5.534], [-6.463, 4.568, 5.534], [-3.231, 9.138, 5.534], [-3.231, 4.568, 5.534], [-9.695, 9.138, 5.534], [-9.695, 4.568, 5.534], [-4.847, 9.139, 7.065], [-4.847, 4.569, 7.065], [-1.615, 9.139, 7.065], [-1.615, 4.569, 7.065], [-8.079, 9.139, 7.065], [-8.079, 4.569, 7.065], [-4.848, 2.283, 7.053], [-4.848, 6.854, 7.053], [-1.616, 2.283, 7.053], [-1.616, 6.854, 7.053], [-8.08, 2.283, 7.053], [-8.08, 6.854, 7.053], [-6.464, 2.285, 8.72], [-6.464, 6.856, 8.72], [-3.232, 2.285, 8.72], [-3.232, 6.856, 8.72], [0.0, 2.285, 8.72], [0.0, 6.856, 8.72], [-6.464, 0.0, 8.72], [-6.464, 4.571, 8.72], [-3.232, 0.0, 8.72], [-3.232, 4.571, 8.72], [0.0, 0.0, 8.72], [0.0, 4.571, 8.72], [-4.863, 0.008, 10.325], [-4.848, 4.577, 10.366], [-1.629, 0.006, 10.336], [-1.611, 4.573, 10.346], [-8.097, 0.005, 10.334], [-8.072, 4.575, 10.36], [-4.854, 2.293, 10.331], [-4.854, 6.862, 10.319], [-1.62, 2.296, 10.329], [-1.622, 6.854, 10.321], [-8.084, 2.29, 10.334], [-8.086, 6.86, 10.31], [-6.485, 2.323, 11.981], [-6.498, 6.864, 11.945], [-3.242, 2.315, 11.963], [-3.244, 6.859, 11.944], [0.004, 2.284, 11.978], [0.001, 6.842, 11.949], [-6.507, 0.034, 11.965], [-6.452, 4.586, 12.025], [-3.262, 0.014, 11.986], [-3.22, 4.588, 12.033], [-0.046, 0.002, 11.974], [0.031, 4.555, 11.995], [-4.908, 0.057, 13.457], [-4.861, 4.667, 13.64], [-1.651, -0.036, 13.529], [-1.54, 4.559, 13.526], [-8.16, 0.032, 13.518], [-8.035, 4.513, 13.67], [-4.85, 2.31, 13.522], [-4.878, 6.954, 13.467], [-1.641, 2.257, 13.512], [-1.63, 6.843, 13.487], [-8.089, 2.25, 13.584], [-8.101, 6.902, 13.481], [-5.901, 11.633, 16.195], [-4.367, 7.534, 16.164], [-12.764, 12.588, 16.108], [-8.729, 9.391, 15.834], [-7.002, 6.692, 16.082], [-11.435, 8.637, 15.982], [-10.178, 13.586, 15.857], [-7.664, 13.45, 15.744], [-6.254, 9.16, 15.925], [-5.088, 14.113, 15.834], [-10.606, 11.099, 16.212], [-9.51, 6.945, 16.062], [-3.813, 10.103, 16.095], [-12.036, 6.058, 16.174], [-6.561, 13.516, 18.065], [-5.189, 9.566, 18.17], [-3.827, 5.542, 18.106], [-9.234, 12.164, 18.063], [-7.995, 8.105, 18.137], [-12.121, 10.794, 18.164], [-10.742, 6.909, 18.204], [-7.419, 10.584, 17.921], [-5.818, 6.96, 18.212], [-4.482, 12.153, 18.176], [-10.01, 9.506, 18.069], [-8.712, 5.526, 17.92], [-12.78, 8.25, 18.153], [-11.38, 13.41, 18.119], [-5.88, 11.488, 20.187], [-4.494, 7.57, 20.187], [-12.805, 12.794, 20.187], [-8.65, 10.182, 20.187], [-7.265, 6.264, 20.187], [-11.42, 8.876, 20.187], [-10.035, 14.1, 20.187], [-7.957, 12.794, 20.187], [-6.572, 8.876, 20.187], [-5.187, 14.1, 20.187], [-10.727, 11.488, 20.187], [-9.342, 7.57, 20.187], [-3.802, 10.182, 20.187], [-12.113, 6.264, 20.187], [-6.572, 13.447, 22.284], [-5.187, 9.529, 22.284], [-3.802, 5.612, 22.284], [-9.342, 12.141, 22.284], [-7.957, 8.223, 22.284], [-12.113, 10.835, 22.284], [-10.728, 6.917, 22.284], [-7.265, 10.835, 22.284], [-5.88, 6.917, 22.284], [-4.494, 12.141, 22.284], [-10.035, 9.529, 22.284], [-8.65, 5.612, 22.284], [-12.805, 8.223, 22.284], [-11.42, 13.447, 22.284]]}, "run_times": ["search of a film's placings with PET-MAD (128 atoms): 78 s on 16 vCPUs (AMD EPYC).", "r²SCAN+rVV10 relaxation of a slab, 5 runs (56 to 128 atoms): 37 to 947 s each on 16 vCPUs (AMD EPYC, Intel Xeon).", "r²SCAN+rVV10 levels of a slab (128 atoms): 102 s on 16 vCPUs (AMD EPYC)."]}